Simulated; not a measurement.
{"formula": "Sr6AgN", "space_group": "C2/m", "property": "one free layer's structure and bands, and the energy to peel it off the crystal", "method": {"name": "r²SCAN+rVV10", "program": "dft", "known_error": "Layers with moments or a Hubbard U are all but untested against measurement, and in our tests of r²SCAN+rVV10 on others its exfoliation energies lay within the wide scatter of measurements for three crystals and 35% under the one measurement for a fourth, and of gapless layers only graphene has been compared, whose work function it put 0.3 eV too low."}, "notes": ["Energies are for each Å² that the layer has in the crystal.", "The layer's values leave out spin–orbit coupling.", "The free layer keeps the order of spins that it has within the crystal, and no other was tried.", "r²SCAN can give a metal moments that the real one lacks, so the layer's may be false, and so may the bands that it has with them.", "The layer was relaxed with about 14 Å of vacuum between its images, keeping its symmetry, and wasn't tested for distortions or unstable vibrations. Its cell is converged to about 0.3% by its stress, with any steps made between relaxations in fixed cells.", "The space group and the ground state are the bulk crystal's, as are the sizes of the errors in the later notes, though their warnings about the method hold for the layer too."], "caution": "Some of these results are doubtful; see the notes after them.", "structure": {"free_layer": {"layer_group_in_its_standard_setting": "p112/m", "cell": {"a": 6.912, "b": 7.389, "gamma": 104.82}, "columns": ["element", "x", "y", "height_Å"], "atoms": [["Sr", 0.2582, 0.3081, -1.875], ["Sr", 0.7418, 0.6919, -1.875], ["Sr", 0.294, 0.7451, 0.0], ["Sr", 0.706, 0.2549, 0.0], ["Sr", 0.2582, 0.3081, 1.875], ["Sr", 0.7418, 0.6919, 1.875], ["Ag", 0.0, 0.0, 0.0], ["N", 0.5, 0.5, 0.0]], "relaxed_in": "r²SCAN+rVV10"}, "bulk_crystal": {"cell": {"a": 7.521, "b": 12.272, "c": 7.084, "beta": 105.81}, "sites": [["Sr", "4i", 0.2497, 0, 0.6933], ["Sr", "8j", 0.1845, 0.348, 0.7381], ["Ag", "2a", 0, 0, 0], ["N", "2d", 0, 0.5, 0.5]], "relaxed_in": "r²SCAN+rVV10", "starting_structure": "a calculated one from the Alexandria database"}}, "values": {"exfoliation_energy_meV_per_Å2": 51.5, "exfoliation_energy_meV_per_atom": 330, "layer_band_gap_eV": 0.0, "layer_states_at_fermi_level_per_eV_per_atom": 0.41, "layer_work_function_eV": 2.79, "layer_magnetic_order": "ferromagnetic", "layer_net_moment_μB_per_formula_unit": 1.24, "layer_thickness_between_outermost_nuclei_Å": 3.75, "layer_strain_when_freed_percent": {"least": -2.8, "greatest": -0.9}, "layer_spacing_in_the_crystal_Å": 6.14, "shortest_contact_between_layers_Å": 4.3}, "ground_state": {"method": "r²SCAN+rVV10", "program": "dft", "energy_above_hull_meV_per_atom": 65, "magnetic_order": "ferromagnetic", "kind_of_order_is_decided_in_this_method": false}, "notes_on_the_results": {"notes": ["Those differ slightly, which adds to the error of any difference between the runs, and can by itself fail a check.", "The shortest contact between the crystal's layers is Sr–Sr, which may be partly a chemical bond, unlike those in the van der Waals crystals of our tests.", "The remaining notes are on the crystal's structure and ground state.", "The magnetic order is undecided, since no order with opposed spins was tried. DFT often gives a metal weak moments that the real one lacks, so this one's may not be real."]}, "run_times": {"this_property": ["r²SCAN+rVV10 single point, 6 runs (8 atoms, 704 k-points, spin-polarised): 79 s to 3.1 min each on 16 vCPUs, summing to 12 min.", "r²SCAN+rVV10 single point, 2 runs (8 atoms, 64 k-points, spin-polarised, cell with vacuum): 5.4 to 11 min each on 16 vCPUs.", "r²SCAN+rVV10 relaxation in a fixed cell, 9 runs (8 atoms, 64 k-points, cell with vacuum): from 38 s (2 steps) to 22 min (spin-polarised, 7 steps) on 16 vCPUs (AMD EPYC), summing to 92 min.", "r²SCAN+rVV10 relaxation in a fixed cell, 6 runs (8 atoms, 64 k-points, spin-polarised, cell with vacuum): from 3.4 min (3 steps) to 12 min (5 steps) on 32 vCPUs, summing to 44 min.", "r²SCAN+rVV10 relaxation in a fixed cell, with its SCF unconverged (8 atoms, 64 k-points, spin-polarised, cell with vacuum): 5.1 min on 16 vCPUs (AMD EPYC).", "r²SCAN+rVV10 single point with band energies (8 atoms, 64 k-points, bands at 128 k-points, spin-polarised, cell with vacuum): 7.9 min on 16 vCPUs (AMD EPYC).", "Together these used 59 vCPU-hours."]}}